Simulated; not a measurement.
{"molecule": "WOS2", "what": "How oxodisulfidotungsten ionises, takes up an electron and breaks into ions, in the gas", "formula": "OS2W", "about": "Each species is calculated as one molecule in vacuum, in its lowest form found. Molecules are chosen to fill series, and some have never been made.", "series": ["The ions of WO₃₋ₙSₙ, in the gas", "The ions of WOSₙ, in the gas", "Ions by the loss of O from WO₃₋ₙSₙ, in the gas", "Ions by the loss of O from WOSₙ, in the gas", "Ions by the loss of S from WO₃₋ₙSₙ, in the gas"], "method": {"program": "PySCF 2.15.1, with density fitting. Our own code converges most of its orbitals, by direct minimisation, moves the atoms, and does some of its sums in a faster order.", "structures": "Relaxed in ωB97X-D3(BJ) and def2-TZVP (def2-SVP on C and H past 12 atoms), with core potentials beyond Kr, and with diffuse s and p functions for an anion. Differences of its forces gave the harmonic vibrations. Hirshfeld's charges and spins rest on spherical, spin-restricted Hartree–Fock atoms in their ground configurations, with fractional fillings.", "search": "A neutral's shapes, conformers and spins were searched with the learned potential OrbMol-v2, and then with DFT. Each ion was relaxed in its likely spins, first in def2-SVP, from the neutral's structure, from forms that the potential proposed and, with up to 8 atoms, from stretched and bent ones. It's the lowest form that any start reached, even if its bonds changed. Other isomers weren't searched for, and may lie lower. For WOS2⁺, a low form with other bonds that the search had passed over was then tried in ωB97M-V. Whatever its spin, such a further form is given only if, with the shared terms, it's over 0.05 eV below the first in ωB97M-V, and below it in another functional too.", "energies": "Differences of single points on those structures, with all electrons and scalar relativity (X2C), in x2c-TZVPPall with diffuse s, p and d functions (on H, x2c-TZVPall with a diffuse s). Each electronic state is the lowest found in ωB97X-D3(BJ), and the other methods start from it. Open shells are unrestricted, and so is a singlet where that was found to lower it. The main method is ωB97M-V, whose VV10 term is added after convergence, and B2GP-PLYP is a double hybrid. Each species has the spin that is lowest in ωB97M-V, unless all three other functionals put another lower. PBE0, and r²SCAN more so, tend to spread a hole or an extra electron too widely, which makes such ions too stable. An anion counts only if it holds its electron, in ωB97M-V and at its own structure, since the energy of one that doesn't depends on the basis.", "CCSD(T)": "On BHandHLYP's determinant of the same state, in x2c-QZVPPall with diffuse s to f functions (on H, x2c-TZVPPall with diffuse s and p). The empty orbitals are cut to the natural ones with fillings over about 10⁻⁴, and MP2 adds the rest. The valence is correlated, with the outer core of groups 1 to 12 and the filled d shell of groups 13 and 14. It isn't extrapolated to a complete basis.", "shared_terms": "Every method's value includes the same spin–orbit shift, from two-component X2C with Boettger's screening, in a split-valence basis, with 30% exact and 70% non-collinear Slater exchange, whose spin part is scaled where a transition metal's spin would otherwise change. In tests that scaling itself lowered a state by up to 0.14 eV (2% of an ionisation energy), and which states had it isn't recorded. The shift can also miss much of a degenerate level's lowering, which matters most in small radicals of heavy metals. Adiabatic values and thresholds are for 0 K, with the same unscaled zero-point energies. Vertical ones have none. An affinity is positive where the anion lies below the neutral."}, "checks_against_measurements": ["On 24 measured vertical ionisation energies of transition metals' compounds (d⁰ and d¹⁰ halides and oxides, metallocenes and two carbonyls), ωB97M-V is off by a mean of 0.22 eV (2.3%), which passes the limit of 5% that was set beforehand, as do its trends. It had no case like this one, so this counts as unchecked.", "On 23 measured adiabatic ionisation energies of transition metals' compounds (small oxides, carbonyls, Cp compounds and three monofluorides), ωB97M-V is off by a mean of 0.22 eV (2.9%), which passes the limit of 5% that was set beforehand, as do its trends. It had no case like this one, so this counts as unchecked.", "On 36 measured adiabatic electron affinities of transition metals' compounds (mostly oxides and carbonyls, with only two halides), ωB97M-V is off by a mean of 0.20 eV (9.8%), which passes the limit of 12% that was set beforehand, as do its trends. It had no case like this one, so this counts as unchecked.", "On 14 measured vertical detachment energies (two thirds of them of metal halides' closed-shell anions), ωB97M-V is off by a mean of 0.13 eV (2.7%), but that is too few to judge. It gave no value for 1 more. Its mean signed error is -2.0%, and its largest is 0.22 eV. Its differences between related molecules are 17% off, and 5 of the 5 that are clearly not zero have the right sign. The other methods' mean errors are PBE0-D3(BJ) 11.1% on 14, r²SCAN-D4 15.0% on 14, B2GP-PLYP-D3(BJ) 5.4% on 14, CCSD(T) 1.2% on 14.", "On 16 measured thresholds of dissociative ionisation (of halomethanes, three hydrides and three carbonyls), ωB97M-V is off by a mean of 0.25 eV (2.1%), which passes the limit of 3% that was set beforehand, as do its trends. It had no case like this one, so this counts as unchecked.", "Vertical affinities and the other thresholds have no check of their own."], "check_of_the_search": "120 of these molecules, of up to 25 atoms, were drawn at random and calculated again from other starts, with twice the search. Of 63 main-group ones, 59 kept their ionisation energies and adiabatic affinity within 0.05 eV (about 0.5% of an ionisation energy), and in 1 a value changed by over 0.2 eV or only one search found the ion. Of 57 with a transition metal, 54 kept their ionisation energies and adiabatic affinity within 0.05 eV (about 0.5% of an ionisation energy), and in none a value changed by over 0.2 eV or only one search found the ion.", "check_in_a_second_code": "Psi4 1.11 repeated ωB97M-V's single points for 56 small molecules drawn at random, from its own first guess and with no search for the electronic state. Of 99 adiabatic ionisation energies and affinities, 88 agree within 0.02 eV (about 0.2% of an ionisation energy, or 1% of an affinity), and 9 differ by over 0.1 eV. In 8 of those Psi4's total energies are the higher, as they would be if it stopped in a higher state. The median difference is 0.3 meV. ", "doubts": ["Some of these results are doubtful; see the notes after them."], "ionisation": {"vertical_ionisation_energy": {"eV": {"ωB97M-V": 9.38, "PBE0-D3(BJ)": 9.3, "r²SCAN-D4": 9.23, "B2GP-PLYP-D3(BJ)": 9.5, "CCSD(T)": 9.38}, "agreement": "They agree on its sign, and span 0.27 eV (3% of ωB97M-V's).", "of_which_eV": {"spin–orbit": 0.01}}, "adiabatic_ionisation_energy": {"the_ion_is": "rearranged", "eV": {"ωB97M-V": 9.12, "PBE0-D3(BJ)": 9.16, "r²SCAN-D4": 9.33, "B2GP-PLYP-D3(BJ)": 9.51, "CCSD(T)": 9.39}, "agreement": "They agree on its sign, and span 0.39 eV (4% of ωB97M-V's).", "of_which_eV": {"zero-point": 0.0, "spin–orbit": 0.0}}, "the_ion's_relaxation_from_the_neutral's_structure_in_ωB97M-V_eV": -0.25, "the_orbital_that_is_emptied_in_ωB97M-V": {"percent_on": {"S 3p": 94}, "rms_radius_Å": 2.1, "without_that_electron_it_is_a": "doublet"}, "notes": ["WOS2⁺ has 1 new S–S contact at a bonding distance (2.07 Å).", "A spectrum is unlikely to show the adiabatic value, since that form is so unlike the neutral, and a barrier may lie between them.", "In ωB97M-V a doublet form of WOS2⁺ with the neutral's bonds lies 0.04 eV higher at 0 K, and gives an ionisation energy of 9.16 eV."]}, "attachment": {"vertical_electron_affinity": {"eV": {"ωB97M-V": 3.44, "PBE0-D3(BJ)": 3.36, "r²SCAN-D4": 3.34, "B2GP-PLYP-D3(BJ)": 3.13, "CCSD(T)": 3.24}, "agreement": "They agree on its sign, and span 0.31 eV (9% of ωB97M-V's).", "of_which_eV": {"spin–orbit": 0.01}}, "adiabatic_electron_affinity": {"eV": {"ωB97M-V": 3.81, "PBE0-D3(BJ)": 3.66, "r²SCAN-D4": 3.62, "B2GP-PLYP-D3(BJ)": 3.41, "CCSD(T)": 3.61}, "agreement": "They agree on its sign, and span 0.40 eV (10% of ωB97M-V's).", "of_which_eV": {"zero-point": 0.02, "spin–orbit": -0.03}}, "anion's_vertical_detachment_energy": {"eV": {"ωB97M-V": 4.38, "PBE0-D3(BJ)": 4.34, "r²SCAN-D4": 4.31, "B2GP-PLYP-D3(BJ)": 4.13, "CCSD(T)": 4.25}, "agreement": "They agree on its sign, and span 0.25 eV (6% of ωB97M-V's).", "of_which_eV": {"spin–orbit": -0.02}}, "the_ion's_relaxation_from_the_neutral's_structure_in_ωB97M-V_eV": -0.39, "the_extra_electron's_orbital_in_the_relaxed_anion_in_ωB97M-V": {"percent_on": {"W 5d": 69, "W 6s": 24}, "rms_radius_Å": 1.4, "without_that_electron_it_is_a": "singlet"}}, "breaking": {"a_threshold_is": "The least energy that an electron has to bring, for two parts at rest in their lowest forms. An ion can appear later than that, since no barrier or rate of breaking is calculated, and attachment happens only at the molecule's resonances, which aren't calculated either. A negative threshold means that the step gives out energy. To break a bond into neutrals or an ion pair, an electron usually has to excite the molecule first, which can take several eV more than the energy given. Only the breaks that are listed were calculated, and another, such as one within a ligand or the loss of H2 or HX, may need less.", "breaks": [{"parts": [{"species": "WS2", "name": "tungsten disulfide", "spins": {"WS2": "triplet", "WS2⁺": "doublet", "WS2⁻": "quartet"}, "in_ωB97M-V_eV": {"adiabatic ionisation energy": 8.11, "adiabatic electron affinity": 2.59}}, {"species": "O", "name": "oxygen atom", "spins": {"O": "triplet", "O⁺": "quartet", "O⁻": "doublet"}, "in_ωB97M-V_eV": {"adiabatic ionisation energy": 13.79, "adiabatic electron affinity": 1.47}}], "thresholds": [{"bond dissociation energy at 0 K": "WOS2 → WS2 + O", "eV": {"ωB97M-V": 6.36, "PBE0-D3(BJ)": 6.35, "r²SCAN-D4": 6.64, "B2GP-PLYP-D3(BJ)": 6.79, "CCSD(T)": 6.58}, "agreement": "They agree on its sign, and span 0.44 eV (7% of ωB97M-V's).", "of_which_eV": {"zero-point": -0.09, "spin–orbit": 0.0}}, {"dissociative ionisation": "e⁻ + WOS2 → WS2⁺ + O + 2 e⁻", "eV": {"ωB97M-V": 14.47, "PBE0-D3(BJ)": 14.43, "r²SCAN-D4": 14.73, "B2GP-PLYP-D3(BJ)": 14.8, "CCSD(T)": 14.51}, "agreement": "They agree on its sign, and span 0.37 eV (3% of ωB97M-V's).", "of_which_eV": {"zero-point": -0.09, "spin–orbit": 0.05}, "dissociation_energy_of_WOS2⁺_into_these_in_ωB97M-V_eV": 5.34}, {"dissociative ionisation": "e⁻ + WOS2 → WS2 + O⁺ + 2 e⁻", "eV": {"ωB97M-V": 20.15, "PBE0-D3(BJ)": 20.18, "r²SCAN-D4": 20.33, "B2GP-PLYP-D3(BJ)": 20.44, "CCSD(T)": 20.09}, "agreement": "They agree on its sign, and span 0.35 eV (2% of ωB97M-V's).", "of_which_eV": {"zero-point": -0.09, "spin–orbit": 0.0}, "dissociation_energy_of_WOS2⁺_into_these_in_ωB97M-V_eV": 11.03}, {"dissociative attachment": "e⁻ + WOS2 → WS2⁻ + O", "eV": {"ωB97M-V": 3.77, "PBE0-D3(BJ)": 3.84, "r²SCAN-D4": 4.23, "B2GP-PLYP-D3(BJ)": 4.5, "CCSD(T)": 4.09}, "agreement": "They agree on its sign, and span 0.73 eV (19% of ωB97M-V's).", "of_which_eV": {"zero-point": -0.11, "spin–orbit": 0.06}, "dissociation_energy_of_WOS2⁻_into_these_in_ωB97M-V_eV": 7.59}, {"dissociative attachment": "e⁻ + WOS2 → WS2 + O⁻", "eV": {"ωB97M-V": 4.89, "PBE0-D3(BJ)": 4.98, "r²SCAN-D4": 5.15, "B2GP-PLYP-D3(BJ)": 5.41, "CCSD(T)": 5.19}, "agreement": "They agree on its sign, and span 0.52 eV (11% of ωB97M-V's).", "of_which_eV": {"zero-point": -0.09, "spin–orbit": 0.0}, "dissociation_energy_of_WOS2⁻_into_these_in_ωB97M-V_eV": 8.71}, {"ion pair": "e⁻ + WOS2 → WS2⁺ + O⁻ + e⁻", "eV": {"ωB97M-V": 13.0, "PBE0-D3(BJ)": 13.07, "r²SCAN-D4": 13.24, "B2GP-PLYP-D3(BJ)": 13.42, "CCSD(T)": 13.11}, "agreement": "They agree on its sign, and span 0.42 eV (3% of ωB97M-V's).", "of_which_eV": {"zero-point": -0.09, "spin–orbit": 0.05}}]}, {"parts": [{"species": "WOS", "name": "oxosulfidotungsten", "spins": {"WOS": "singlet", "WOS⁺": "doublet", "WOS⁻": "quartet"}, "in_ωB97M-V_eV": {"adiabatic ionisation energy": 8.39, "adiabatic electron affinity": 2.36}}, {"species": "S", "name": "sulfur atom", "spins": {"S": "triplet", "S⁺": "quartet", "S⁻": "doublet"}, "in_ωB97M-V_eV": {"adiabatic ionisation energy": 10.38, "adiabatic electron affinity": 2.13}}], "thresholds": [{"bond dissociation energy at 0 K": "WOS2 → WOS + S", "eV": {"ωB97M-V": 4.52, "PBE0-D3(BJ)": 4.7, "r²SCAN-D4": 4.8, "B2GP-PLYP-D3(BJ)": 4.93, "CCSD(T)": 4.68}, "agreement": "They agree on its sign, and span 0.41 eV (9% of ωB97M-V's).", "of_which_eV": {"zero-point": -0.06, "spin–orbit": -0.04}}, {"dissociative ionisation": "e⁻ + WOS2 → WOS⁺ + S + 2 e⁻", "eV": {"ωB97M-V": 12.91, "PBE0-D3(BJ)": 12.99, "r²SCAN-D4": 13.12, "B2GP-PLYP-D3(BJ)": 13.25, "CCSD(T)": 12.9}, "agreement": "They agree on its sign, and span 0.35 eV (3% of ωB97M-V's).", "of_which_eV": {"zero-point": -0.05, "spin–orbit": 0.02}, "dissociation_energy_of_WOS2⁺_into_these_in_ωB97M-V_eV": 3.78}, {"dissociative ionisation": "e⁻ + WOS2 → WOS + S⁺ + 2 e⁻", "eV": {"ωB97M-V": 14.9, "PBE0-D3(BJ)": 15.1, "r²SCAN-D4": 15.17, "B2GP-PLYP-D3(BJ)": 15.19, "CCSD(T)": 14.93}, "agreement": "They agree on its sign, and span 0.29 eV (2% of ωB97M-V's).", "of_which_eV": {"zero-point": -0.06, "spin–orbit": -0.04}, "dissociation_energy_of_WOS2⁺_into_these_in_ωB97M-V_eV": 5.78}, {"dissociative attachment": "e⁻ + WOS2 → WOS⁻ + S", "eV": {"ωB97M-V": 2.17, "PBE0-D3(BJ)": 2.36, "r²SCAN-D4": 2.61, "B2GP-PLYP-D3(BJ)": 2.86, "CCSD(T)": 2.43}, "agreement": "They agree on its sign, and span 0.69 eV (32% of ωB97M-V's).", "of_which_eV": {"zero-point": -0.08, "spin–orbit": 0.01}, "dissociation_energy_of_WOS2⁻_into_these_in_ωB97M-V_eV": 5.98}, {"dissociative attachment": "e⁻ + WOS2 → WOS + S⁻", "eV": {"ωB97M-V": 2.39, "PBE0-D3(BJ)": 2.63, "r²SCAN-D4": 2.67, "B2GP-PLYP-D3(BJ)": 2.93, "CCSD(T)": 2.66}, "agreement": "They agree on its sign, and span 0.54 eV (23% of ωB97M-V's).", "of_which_eV": {"zero-point": -0.06, "spin–orbit": -0.06}, "dissociation_energy_of_WOS2⁻_into_these_in_ωB97M-V_eV": 6.21}, {"ion pair": "e⁻ + WOS2 → WOS⁺ + S⁻ + e⁻", "eV": {"ωB97M-V": 10.78, "PBE0-D3(BJ)": 10.92, "r²SCAN-D4": 10.99, "B2GP-PLYP-D3(BJ)": 11.25, "CCSD(T)": 10.88}, "agreement": "They agree on its sign, and span 0.47 eV (4% of ωB97M-V's).", "of_which_eV": {"zero-point": -0.05, "spin–orbit": 0.0}}]}], "notes": ["In ωB97M-V the lowest dissociative ionisation here is e⁻ + WOS2 → WOS⁺ + S + 2 e⁻, at 12.91 eV. It's the lowest in the other methods too.", "In ωB97M-V the lowest dissociative attachment here is e⁻ + WOS2 → WOS⁻ + S, at 2.17 eV. It's the lowest in the other methods too."]}, "structures": [{"species": "WOS2", "spin": "singlet", "starts_relaxed": {"by the learned potential": 16, "by DFT": 5}, "in_ωB97X-D3(BJ)": {"parts": [{"part": "W", "count": 1, "Hirshfeld_charge_e": 0.7}, {"part": "O", "count": 1, "distances_Å": {"W–O": 1.695}, "Hirshfeld_charge_e": -0.3}, {"part": "S", "count": 2, "distances_Å": {"W–S": 2.126}, "Hirshfeld_charge_e": -0.2}], "angles_degrees": {"O–W–S": [109], "S–W–S": [109]}, "zero_point_energy_eV": 0.176, "harmonic_wavenumbers_cm⁻¹": "171 218 286 561 570 1034", "atoms_Å": "W 0.000 0.000 0.000; O 0.551 0.379 -1.557; S 1.594 -0.857 1.115; S -1.596 -1.397 -0.146"}}, {"species": "WOS2⁺", "spin": "doublet", "⟨S²⟩_in_ωB97M-V": 0.77, "starts_relaxed": {"by the learned potential": 20, "by DFT": 8}, "in_ωB97X-D3(BJ)": {"parts": [{"part": "W", "count": 1, "Hirshfeld_charge_e": 0.97, "Hirshfeld_spin": 0.96}, {"part": "O", "count": 1, "distances_Å": {"W–O": 1.658}, "Hirshfeld_charge_e": -0.2, "Hirshfeld_spin": -0.03}, {"part": "S", "count": 2, "distances_Å": {"W–S": 2.242}, "Hirshfeld_charge_e": 0.11, "Hirshfeld_spin": 0.03}], "angles_degrees": {"O–W–S": [111], "S–W–S": [55]}, "zero_point_energy_eV": 0.18, "harmonic_wavenumbers_cm⁻¹": "205 214 378 413 583 1110", "atoms_Å": "W 0.000 0.000 0.000; O 0.558 0.165 -1.552; S 1.011 -1.704 1.050; S -0.903 -2.026 0.327"}}, {"species": "WOS2⁻", "spin": "doublet", "⟨S²⟩_in_ωB97M-V": 0.76, "starts_relaxed": {"by the learned potential": 20, "by DFT": 8}, "in_ωB97X-D3(BJ)": {"parts": [{"part": "W", "count": 1, "Hirshfeld_charge_e": 0.35, "Hirshfeld_spin": 1.05}, {"part": "O", "count": 1, "distances_Å": {"W–O": 1.721}, "Hirshfeld_charge_e": -0.42, "Hirshfeld_spin": -0.01}, {"part": "S", "count": 2, "distances_Å": {"W–S": 2.179}, "Hirshfeld_charge_e": -0.47, "Hirshfeld_spin": -0.02}], "angles_degrees": {"O–W–S": [118], "S–W–S": [123]}, "zero_point_energy_eV": 0.153, "harmonic_wavenumbers_cm⁻¹": "33 151 255 516 532 984", "atoms_Å": "W 0.000 0.000 0.000; O 0.371 1.086 -1.283; S 1.555 -0.457 1.457; S -2.010 -0.835 0.106"}}], "notes_on_the_results": {"doubts": ["CCSD(T) is unsure, since its triples move it by 0.80 eV for e⁻ + WOS2 → WS2⁻ + O (and over 0.6 eV for 3 more thresholds).", "The methods disagree on the form of WOS2⁺: another is lower in r²SCAN-D4 and B2GP-PLYP-D3(BJ), by up to 0.29 eV.", "In the reference determinant of B2GP-PLYP-D3(BJ), WOS2⁺ is a mixture of spins (⟨S²⟩ is 0.94, against 0.75 for a pure doublet), which makes B2GP-PLYP-D3(BJ) less sure.", "The singlet of WS2 lies too close to its triplet to be sure of its spin.", "In the reference determinant of B2GP-PLYP-D3(BJ), WS2⁺ is a mixture of spins (⟨S²⟩ is 1.10, against 0.75 for a pure doublet), which makes B2GP-PLYP-D3(BJ) less sure.", "The methods disagree on the spin of WOS: the triplet is lower in PBE0-D3(BJ), by up to 0.05 eV. The relaxed WOS is taken as the singlet in every method.", "In ωB97M-V, WOS is a mixture of spins (⟨S²⟩ is 0.66, against 0.00 for a pure singlet), and no energy is corrected for that.", "In the reference determinant of B2GP-PLYP-D3(BJ), WOS⁺ is a mixture of spins (⟨S²⟩ is 1.03, against 0.75 for a pure doublet), which makes B2GP-PLYP-D3(BJ) less sure.", "In the reference determinant of B2GP-PLYP-D3(BJ), WOS2⁺ at the neutral's structure is a mixture of spins (⟨S²⟩ is 0.99, against 0.75 for a pure doublet), which makes B2GP-PLYP-D3(BJ) less sure."]}, "run_times": ["search over shapes, conformers and spins, with the learned potential OrbMol-v2, 3 runs (3 to 4 atoms): 12 to 15 s each on 4 vCPUs (AMD EPYC).", "ωB97X-D3(BJ) relaxations of a neutral species, with its vibrations, and its single points in four functionals and with spin–orbit coupling, and its ions at that structure, its Hartree–Fock orbitals and its dipole in small fields, in PySCF, 5 runs (1 to 4 atoms): 23 to 1,079 s each on 4 vCPUs (AMD EPYC).", "CCSD(T) in a quadruple-zeta basis, in PySCF, 12 runs (3 to 4 atoms): 145 to 1,048 s each on 8 vCPUs (AMD EPYC, Intel Xeon).", "search over the ions' shapes, conformers and spins, with the learned potential OrbMol-v2, 3 runs (3 to 4 atoms): 17 to 23 s each on 4 vCPUs (AMD EPYC).", "ωB97X-D3(BJ) relaxations of a cation, with its vibrations, and its single points in four functionals and with spin–orbit coupling, in PySCF, 6 runs (1 to 4 atoms): 7 to 714 s each on 4 vCPUs (AMD EPYC).", "ωB97X-D3(BJ) relaxations of an anion, with its vibrations, and its single points in four functionals and with spin–orbit coupling, in PySCF, 5 runs (1 to 4 atoms): 10 to 853 s each on 4 vCPUs (AMD EPYC).", "CCSD(T) in a quadruple-zeta basis, in PySCF, 6 runs (1 atoms): 5 to 10 s each on 4 vCPUs (AMD EPYC)."]}